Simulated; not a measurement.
{"formula": "GdNiBi", "space_group": "F-43m", "property": "Bader charges", "method": {"name": "r²SCAN, with Bader's analysis of the density", "program": "our DFT code", "known_error": "In our tests on over 100 crystals, our DFT code's and VASP's mean charges of an element differed by 0.01 e in the median, and by about 0.3 e at most, in perchlorates, where our DFT code's match a calculation with all the electrons."}, "notes": ["A Bader charge is not an oxidation state: in a salt it's usually smaller, and in an alloy it also counts how the atoms share the space.", "Our own script averages the atoms' charges, and gives any maximum of the density on a bond between two like atoms of a non-metal or metalloid to those atoms.", "The values leave out spin–orbit coupling.", "The remaining notes are on the crystal's structure and ground state.", "Without spin–orbit coupling, the gap in r²SCAN of a compound of Pb, Bi or Po can be far wider than the real one, as it is in PbTe and Bi₂Te₃.", "r²SCAN can choose the wrong magnetic order, or give one to a crystal that really has none."], "values": {"mean_charges_e": {"Gd": 1.46, "Ni": -0.71, "Bi": -0.74}, "mean_basin_volumes_Å3": {"Gd": 18.4, "Ni": 17.6, "Bi": 32.4}}, "structure": {"cell": {"a": 6.491}, "sites": [["Gd", "4a", 0, 0, 0], ["Ni", "4c", 0.25, 0.25, 0.25], ["Bi", "4b", 0.5, 0.5, 0.5]], "relaxed_in": "r²SCAN", "starting_structure": "a calculated one from the Materials Project"}, "ground_state": {"method": "r²SCAN", "program": "our DFT code", "energy_above_hull_meV_per_atom": 4, "magnetic_order": "antiferromagnetic"}, "run_times": {"this_property": ["Our DFT code, r²SCAN single point with Bader charges (6 atoms, 256 k-points, spin-polarised): 38 s on 4 vCPUs (AMD EPYC)."]}}